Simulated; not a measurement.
{"formula": "Hf2Ni9Zn", "space_group": "P4/mmm", "property": "magnetic ground state among collinear orders", "method": {"name": "r²SCAN", "program": "dft", "known_error": "On metals of V to Ni other than oxides and halides in our tests, it told rightly whether a magnet has a net moment or is an antiferromagnet in 82 of 96, made strong magnets' net moments 14% too large on average, and gave moments to 13 of 22 that have no magnetic order. Its competing phases and elements may have used any of our builds. Put on one zero, their energies agreed within 0.13 meV per atom in nine of ten, but about one magnetic run in fifty ended in another state."}, "notes": ["The moments are spins alone, and a site's is that within a sphere whose radius is about 0.4 of its atom's shortest bond.", "A label such as Ni1 counts that element's sites, in the structure's order.", "The values with spin–orbit coupling rest on a further run, with no atom moved and the spins started along c. All the others leave it out.", "Moments that are too large can reverse the polarisation's sign, as they do in iron.", "In our tests r²SCAN made most magnetic metals' net moments too large, a few by over half. A weak moment can be several times too large, and even a large one may not be real."], "caution": "Some of these results are doubtful; see the notes after them.", "structure": {"cell": {"a": 3.661, "c": 10.806}, "sites": [["Hf", "2g", 0, 0, 0.3259], ["Ni", "1c", 0.5, 0.5, 0], ["Ni", "2e", 0, 0.5, 0.5], ["Ni", "2h", 0.5, 0.5, 0.3287], ["Ni", "4i", 0, 0.5, 0.1551], ["Zn", "1a", 0, 0, 0]], "relaxed_in": "r²SCAN", "starting_structure": "a calculated one from the Alexandria database"}, "values": {"magnetic_order": "ferromagnetic", "kind_of_order_is_decided_in_this_method": false, "net_moment_μB_per_formula_unit": 1.3, "magnetisation_T": 0.1, "site_moments_μB": {"Hf": -0.03, "Ni1": 0.56, "Ni4": 0.26}, "spin_polarisation_at_fermi_level_percent": -68, "with_spin_orbit": {"sizes_of_spin_moments_μB": {"Ni": {"from": 0.0, "to": 0.56}}, "net_spin_moment_μB_per_formula_unit": 1.24}, "without_it_on_the_same_k_points": {"sizes_of_spin_moments_μB": {"Ni": {"from": 0.0, "to": 0.57}}, "net_spin_moment_μB_per_formula_unit": 1.25}, "list_of_orders": [{"order": "parallel spins", "energy_meV_per_magnetic_atom": 0}, {"order": "spins opposed in none of the Ni1–Ni1 pairs at 3.66 Å and all of the Ni4–Ni4 pairs at 7.45 Å", "energy_meV_per_magnetic_atom": 4.9}, {"order": "spins opposed in half of the Ni1–Ni1 pairs at 3.66 Å (0.5 μB on only 1/5 of the Ni)", "energy_meV_per_magnetic_atom": 111}]}, "ground_state": {"method": "r²SCAN", "program": "dft", "energy_above_hull_meV_per_atom": 18}, "notes_on_the_results": {"notes": ["By their coarse meshes of k-points, the list's energies can be several meV off.", "The polarisation is averaged over about 0.1 eV, and is negative since it favours the minority spin.", "The magnetic order is undecided, since the lowest states are too close to rank with confidence. One of them has opposed spins and no net moment, and the values are for another.", "This is the lowest state found from 16 collinear starts. The list's distances and energies, per magnetic atom, are from rougher runs with fewer k-points, on the structure relaxed from parallel spins. With the full k-points, and relaxed only where that promised a gain, the best other state lies 3.2 meV per magnetic atom higher. The list leaves out further states, from +111 up. The atoms that count as magnetic here are 1/9 of the Ni."]}}